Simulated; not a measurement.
{"formula": "LaCu3Mn4O12", "space_group": "Im-3", "property": "magnetic ground state among collinear orders", "method": {"name": "r²SCAN+U (U = 1.7 eV on Mn)", "program": "dft", "known_error": "On oxides and halides with a U in our tests, it told rightly whether a magnet has a net moment or is an antiferromagnet in 158 of 184, missed measured ordered moments by 0.3 μB on average, and gave an order to 10 of 11 that really have none. Its competing phases and elements may have used any of our builds. Put on one zero, their energies agreed within 0.13 meV per atom in nine of ten, but about one magnetic run in fifty ended in another state."}, "notes": ["The moments are spins alone, and a site's is that within a sphere whose radius is about 0.4 of its atom's shortest bond.", "The polarisation is averaged over about 0.1 eV.", "r²SCAN binds monovalent Cu in oxides too weakly against divalent Cu and the metal, by about 0.1 eV for each Cu atom in our test against measurement. So it makes Cu₂O unstable against CuO and Cu, though the real one is stable."], "caution": "Some of these results are doubtful; see the notes after them.", "structure": {"cell": {"a": 7.319}, "sites": [["La", "2a", 0, 0, 0], ["Cu", "6b", 0, 0.5, 0.5], ["Mn", "8c", 0.25, 0.25, 0.25], ["O", "24g", 0, 0.181, 0.3027]], "relaxed_in": "r²SCAN+U (U = 1.7 eV on Mn)", "starting_structure": "a calculated one from the Alexandria database"}, "values": {"magnetic_order": "ferrimagnetic", "kind_of_order_is_decided_in_this_method": true, "net_moment_μB_per_formula_unit": 10.0, "magnetisation_T": 0.59, "site_moments_μB": {"Cu": -0.65, "Mn": 2.91, "O": -0.11}, "spin_polarisation_at_fermi_level_percent": 100, "whole_band_gap_of_the_insulating_spin_eV": 1.91, "list_of_orders": [{"order": "the ground state's order (spins opposed in all of the Cu–Mn pairs at 3.18 Å and none of the Mn–Mn pairs at 3.67 Å)", "energy_meV_per_magnetic_atom": -34}, {"order": "spins opposed in 2/3 of the Cu–Mn pairs at 3.18 Å and none of the Mn–Mn pairs at 3.67 Å", "energy_meV_per_magnetic_atom": -21}, {"order": "spins opposed in 1/3 of the Cu–Mn pairs at 3.18 Å and none of the Mn–Mn pairs at 3.67 Å", "energy_meV_per_magnetic_atom": -10.1}, {"order": "parallel spins", "energy_meV_per_magnetic_atom": 0}, {"order": "spins opposed in half of the Cu–Mn pairs at 3.18 Å and all of the Mn–Mn pairs at 3.67 Å", "energy_meV_per_magnetic_atom": 72}]}, "ground_state": {"method": "r²SCAN+U", "program": "dft", "energy_above_hull_meV_per_atom": 5}, "notes_on_the_results": {"notes": ["By their coarse meshes of k-points, the list's energies can be several meV off.", "Spins are opposed in all of the Cu–Mn pairs at 3.17 Å and in none of the Cu–Cu pairs at 3.66 Å. The pairs that O bridges at over 140° are Mn–O–Mn at 3.66 Å (142°), all parallel.", "This is the lowest state found from 14 collinear starts. The list's distances and energies, per Cu or Mn atom, are from rougher runs with fewer k-points, on the structure relaxed from parallel spins. With the two compared states relaxed and with the full k-points, this state lies 40 meV per Cu or Mn atom below parallel spins. The list leaves out further states, from −0.5 up.", "The electrons with a U may settle in several states, and this is the lowest that a search found in this cell.", "It is a half-metal, with its gap in the minority spin.", "The crystal comes out as a metal with its U, which suits insulators: a U favours moments, and an order of charges or orbitals that would open a gap can be missed."]}}